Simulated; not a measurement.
{"material": "amorphous Sc₀.₉B₀.₁O₁.₅ on 4H-SiC", "family": "amorphous insulators on GaN and silicon carbide", "design": {"channel": "4H-SiC", "host": "Sc", "guest": "B", "share": 0.1, "nitrogen": 0}, "what": "one periodic stack of amorphous Sc₀.₉B₀.₁O₁.₅ and 4H-SiC(0001), with two interfaces", "formula": "Sc36B4C120H24O72Si120", "method": "Quenched from the melt with the learned potential PET-MAD, and partly relaxed in r²SCAN with the channel's inner planes held. The barriers use this stack's line-up, HSE06 edges for the channel, and dielectric-dependent PBE0 edges for the vibrating glass. The channel is two mirrored halves, whose backs are capped with hydrogen and face each other across a gap.", "check_against_measurements": {"summary": "Barriers for holes were compared with 18 photoemission values from three groups, mostly of simple oxides on GaN. A change of insulator within one group's values was 0.63 eV off, against 1.03 eV for predicting no change, but among the metal oxides alone it was hardly better than predicting no change. Barriers for electrons failed the same check (1.6 eV off, no better than no change), and oxynitrides, the interface's own dipole and the other properties are unchecked.", "properties": {"barrier for holes": {"bar": "missed, with an error in a change of 0.63 eV, where 0.5 was allowed and predicting no change gives 1.03", "least_change_taken_as_resolved": "0.65 eV"}}, "failed": {"barrier for electrons": "an error in a change of 1.63 eV, against a bar of 0.50 and 1.60 for predicting no change"}}, "known_limit": "Against 12 measured cases on GaN and SiC, ten of this method's conduction edges were within about 0.8 eV, as often high as low. MgO's was about 3 eV too low, and that of an oxide of Al and Ti 1.5 eV too high. So a change in the barrier for electrons between insulators was no better than predicting none.", "caveats": ["By our own rule, a cell is partly crystallised if its cations' strongest Bragg peak is over half a perfect crystal's. Glassy ones have 0.15 to 0.4 of it, and some lie between.", "The hybrid's gaps of these glasses can miss those of real films by about 2 eV either way. Silica's is 9.9 eV against a measured 8.9 (Afanas'ev and Stesmans, 2000), and MgO's barriers on GaN are 2.3 eV for holes and 0.1 for electrons, against a measured 1.2 and 2.8 (Supardan and colleagues, 2019)."], "quench_ps": 14.1, "partly_crystallised": false, "strongest_bragg_peak_of_the_cations": 0.246, "barriers_ev": {"electrons": 0.851, "holes": 2.062}, "r2scan_gap_at_one_k_point_ev": 2.236, "largest_force_left_ev_angstrom": 0.044, "structure_from_learned_potential": {"lattice_angstrom": [[9.228, 5.328, 0.0], [-9.228, 5.328, 0.0], [0.0, 0.0, 43.627]], "sites_fractional": [["Si", 0.9996, 0.5026, 0.628], ["Si", 0.1672, 0.8399, 0.6284], ["Si", 0.0018, 0.006, 0.6291], ["Si", 0.1679, 0.3376, 0.6273], ["Si", 0.333, 0.6711, 0.6285], ["Si", 0.3359, 0.1705, 0.6285], ["Si", 0.5019, 0.5051, 0.6279], ["Si", 0.6657, 0.8343, 0.629], ["Si", 0.5007, 0.0041, 0.6283], ["Si", 0.6674, 0.3363, 0.6283], ["Si", 0.8356, 0.6747, 0.6297], ["Si", 0.8329, 0.17, 0.6272], ["C", 0.1667, 0.6713, 0.6143], ["C", 0.3344, 0.0032, 0.6139], ["C", 0.1691, 0.171, 0.6141], ["C", 0.3351, 0.5052, 0.6139], ["C", 0.5002, 0.8368, 0.6142], ["C", 0.5011, 0.3378, 0.6139], ["C", 0.6682, 0.67, 0.614], ["C", 0.8327, 0.0019, 0.6145], ["C", 0.666, 0.1692, 0.6134], ["C", 0.8337, 0.5052, 0.6148], ["C", 0.0013, 0.8381, 0.6141], ["C", 0.0003, 0.3363, 0.6132], ["Si", 0.1667, 0.6676, 0.5707], ["Si", 0.3334, 0.0003, 0.5705], ["Si", 0.167, 0.1671, 0.5707], ["Si", 0.3338, 0.501, 0.5705], ["Si", 0.5001, 0.834, 0.5707], ["Si", 0.5001, 0.3341, 0.5706], ["Si", 0.6672, 0.6672, 0.5707], ["Si", 0.8331, 1.0, 0.5709], ["Si", 0.6663, 0.1668, 0.5703], ["Si", 0.8333, 0.5012, 0.571], ["Si", 0.0, 0.8339, 0.5708], ["Si", 0.9999, 0.3337, 0.5702], ["C", 0.1667, 0.5, 0.5561], ["C", 0.3333, 0.8333, 0.5561], ["C", 0.1667, 1.0, 0.5561], ["C", 0.3333, 0.3333, 0.5561], ["C", 0.5, 0.6667, 0.5561], ["C", 0.5, 0.1667, 0.5561], ["C", 0.6667, 0.5, 0.5561], ["C", 0.8333, 0.8333, 0.5561], ["C", 0.6667, 1.0, 0.5561], ["C", 0.8333, 0.3333, 0.5561], ["C", 0.0, 0.6667, 0.5561], ["C", 0.0, 0.1667, 0.5561], ["Si", 0.1667, 0.5, 0.5127], ["Si", 0.3333, 0.8333, 0.5127], ["Si", 0.1667, 1.0, 0.5127], ["Si", 0.3333, 0.3333, 0.5127], ["Si", 0.5, 0.6667, 0.5127], ["Si", 0.5, 0.1667, 0.5127], ["Si", 0.6667, 0.5, 0.5127], ["Si", 0.8333, 0.8333, 0.5127], ["Si", 0.6667, 1.0, 0.5127], ["Si", 0.8333, 0.3333, 0.5127], ["Si", 0.0, 0.6667, 0.5127], ["Si", 0.0, 0.1667, 0.5127], ["C", 0.1667, 0.6667, 0.4983], ["C", 0.3333, 0.0, 0.4983], ["C", 0.1667, 0.1667, 0.4983], ["C", 0.3333, 0.5, 0.4983], ["C", 0.5, 0.8333, 0.4983], ["C", 0.5, 0.3333, 0.4983], ["C", 0.6667, 0.6667, 0.4983], ["C", 0.8333, 0.0, 0.4983], ["C", 0.6667, 0.1667, 0.4983], ["C", 0.8333, 0.5, 0.4983], ["C", 0.0, 0.8333, 0.4983], ["C", 0.0, 0.3333, 0.4983], ["Si", 0.1667, 0.6667, 0.455], ["Si", 0.3333, 0.0, 0.455], ["Si", 0.1667, 0.1667, 0.455], ["Si", 0.3333, 0.5, 0.455], ["Si", 0.5, 0.8333, 0.455], ["Si", 0.5, 0.3333, 0.455], ["Si", 0.6667, 0.6667, 0.455], ["Si", 0.8333, 0.0, 0.455], ["Si", 0.6667, 0.1667, 0.455], ["Si", 0.8333, 0.5, 0.455], ["Si", 0.0, 0.8333, 0.455], ["Si", 0.0, 0.3333, 0.455], ["C", 1.0, 0.5, 0.4407], ["C", 0.1667, 0.8333, 0.4407], ["C", 0.0, 0.0, 0.4407], ["C", 0.1667, 0.3333, 0.4407], ["C", 0.3333, 0.6667, 0.4407], ["C", 0.3333, 0.1667, 0.4407], ["C", 0.5, 0.5, 0.4407], ["C", 0.6667, 0.8333, 0.4407], ["C", 0.5, 1.0, 0.4407], ["C", 0.6667, 0.3333, 0.4407], ["C", 0.8333, 0.6667, 0.4407], ["C", 0.8333, 0.1667, 0.4407], ["Si", 1.0, 0.5, 0.3973], ["Si", 0.1667, 0.8333, 0.3973], ["Si", 0.0, 0.0, 0.3973], ["Si", 0.1667, 0.3333, 0.3973], ["Si", 0.3333, 0.6667, 0.3973], ["Si", 0.3333, 0.1667, 0.3973], ["Si", 0.5, 0.5, 0.3973], ["Si", 0.6667, 0.8333, 0.3973], ["Si", 0.5, 1.0, 0.3973], ["Si", 0.6667, 0.3333, 0.3973], ["Si", 0.8333, 0.6667, 0.3973], ["Si", 0.8333, 0.1667, 0.3973], ["C", 0.1667, 0.6667, 0.3828], ["C", 0.3333, 0.0, 0.3828], ["C", 0.1667, 0.1667, 0.3828], ["C", 0.3333, 0.5, 0.3828], ["C", 0.5, 0.8333, 0.3828], ["C", 0.5, 0.3333, 0.3828], ["C", 0.6667, 0.6667, 0.3828], ["C", 0.8333, 0.0, 0.3828], ["C", 0.6667, 0.1667, 0.3828], ["C", 0.8333, 0.5, 0.3828], ["C", 0.0, 0.8333, 0.3828], ["C", 0.0, 0.3333, 0.3828], ["H", 0.1667, 0.6667, 0.3583], ["H", 0.3333, 0.0, 0.3583], ["H", 0.1667, 0.1667, 0.3583], ["H", 0.3333, 0.5, 0.3583], ["H", 0.5, 0.8333, 0.3583], ["H", 0.5, 0.3333, 0.3583], ["H", 0.6667, 0.6667, 0.3583], ["H", 0.8333, 0.0, 0.3583], ["H", 0.6667, 0.1667, 0.3583], ["H", 0.8333, 0.5, 0.3583], ["H", 0.0, 0.8333, 0.3583], ["H", 0.0, 0.3333, 0.3583], ["Si", 0.0022, 0.5016, 0.9998], ["Si", 0.168, 0.8329, 0.0007], ["Si", 0.9963, 0.0023, 0.9992], ["Si", 0.1609, 0.3337, 0.9971], ["Si", 0.3321, 0.6709, 0.9988], ["Si", 0.3301, 0.1654, 0.9981], ["Si", 0.4903, 0.4931, 0.9966], ["Si", 0.662, 0.8355, 0.9977], ["Si", 0.5002, 0.0048, 0.0003], ["Si", 0.6662, 0.336, 0.0009], ["Si", 0.8319, 0.6675, 0.0076], ["Si", 0.829, 0.1669, 0.9994], ["C", 0.1656, 0.6671, 0.0148], ["C", 0.3314, 0.0013, 0.0142], ["C", 0.1649, 0.1684, 0.0131], ["C", 0.3296, 0.5011, 0.0126], ["C", 0.4983, 0.8356, 0.0142], ["C", 0.4962, 0.3325, 0.0137], ["C", 0.6617, 0.6647, 0.0118], ["C", 0.8294, 0.9991, 0.0136], ["C", 0.6655, 0.1691, 0.0151], ["C", 0.8353, 0.5022, 0.0148], ["C", 0.0, 0.8354, 0.0144], ["C", 0.9975, 0.3335, 0.014], ["Si", 0.1672, 0.6665, 0.0578], ["Si", 0.3335, 0.0007, 0.0576], ["Si", 0.1667, 0.1679, 0.0568], ["Si", 0.3322, 0.4996, 0.0565], ["Si", 0.4998, 0.834, 0.0573], ["Si", 0.4981, 0.3325, 0.0571], ["Si", 0.6646, 0.6661, 0.0575], ["Si", 0.8324, 0.0003, 0.0571], ["Si", 0.6662, 0.1666, 0.0578], ["Si", 0.834, 0.4998, 0.0586], ["Si", 0.0007, 0.8343, 0.0584], ["Si", 0.0002, 0.3333, 0.0572], ["C", 0.1667, 0.5, 0.072], ["C", 0.3333, 0.8333, 0.072], ["C", 0.1667, 1.0, 0.072], ["C", 0.3333, 0.3333, 0.072], ["C", 0.5, 0.6667, 0.072], ["C", 0.5, 0.1667, 0.072], ["C", 0.6667, 0.5, 0.072], ["C", 0.8333, 0.8333, 0.072], ["C", 0.6667, 1.0, 0.072], ["C", 0.8333, 0.3333, 0.072], ["C", 0.0, 0.6667, 0.072], ["C", 0.0, 0.1667, 0.072], ["Si", 0.1667, 0.5, 0.1154], ["Si", 0.3333, 0.8333, 0.1154], ["Si", 0.1667, 1.0, 0.1154], ["Si", 0.3333, 0.3333, 0.1154], ["Si", 0.5, 0.6667, 0.1154], ["Si", 0.5, 0.1667, 0.1154], ["Si", 0.6667, 0.5, 0.1154], ["Si", 0.8333, 0.8333, 0.1154], ["Si", 0.6667, 1.0, 0.1154], ["Si", 0.8333, 0.3333, 0.1154], ["Si", 0.0, 0.6667, 0.1154], ["Si", 0.0, 0.1667, 0.1154], ["C", 0.1667, 0.6667, 0.1299], ["C", 0.3333, 0.0, 0.1299], ["C", 0.1667, 0.1667, 0.1299], ["C", 0.3333, 0.5, 0.1299], ["C", 0.5, 0.8333, 0.1299], ["C", 0.5, 0.3333, 0.1299], ["C", 0.6667, 0.6667, 0.1299], ["C", 0.8333, 0.0, 0.1299], ["C", 0.6667, 0.1667, 0.1299], ["C", 0.8333, 0.5, 0.1299], ["C", 0.0, 0.8333, 0.1299], ["C", 0.0, 0.3333, 0.1299], ["Si", 0.1667, 0.6667, 0.1732], ["Si", 0.3333, 0.0, 0.1732], ["Si", 0.1667, 0.1667, 0.1732], ["Si", 0.3333, 0.5, 0.1732], ["Si", 0.5, 0.8333, 0.1732], ["Si", 0.5, 0.3333, 0.1732], ["Si", 0.6667, 0.6667, 0.1732], ["Si", 0.8333, 0.0, 0.1732], ["Si", 0.6667, 0.1667, 0.1732], ["Si", 0.8333, 0.5, 0.1732], ["Si", 0.0, 0.8333, 0.1732], ["Si", 0.0, 0.3333, 0.1732], ["C", 1.0, 0.5, 0.1874], ["C", 0.1667, 0.8333, 0.1874], ["C", 0.0, 0.0, 0.1874], ["C", 0.1667, 0.3333, 0.1874], ["C", 0.3333, 0.6667, 0.1874], ["C", 0.3333, 0.1667, 0.1874], ["C", 0.5, 0.5, 0.1874], ["C", 0.6667, 0.8333, 0.1874], ["C", 0.5, 1.0, 0.1874], ["C", 0.6667, 0.3333, 0.1874], ["C", 0.8333, 0.6667, 0.1874], ["C", 0.8333, 0.1667, 0.1874], ["Si", 1.0, 0.5, 0.2309], ["Si", 0.1667, 0.8333, 0.2309], ["Si", 0.0, 0.0, 0.2309], ["Si", 0.1667, 0.3333, 0.2309], ["Si", 0.3333, 0.6667, 0.2309], ["Si", 0.3333, 0.1667, 0.2309], ["Si", 0.5, 0.5, 0.2309], ["Si", 0.6667, 0.8333, 0.2309], ["Si", 0.5, 1.0, 0.2309], ["Si", 0.6667, 0.3333, 0.2309], ["Si", 0.8333, 0.6667, 0.2309], ["Si", 0.8333, 0.1667, 0.2309], ["C", 0.1667, 0.6667, 0.2453], ["C", 0.3333, 0.0, 0.2453], ["C", 0.1667, 0.1667, 0.2453], ["C", 0.3333, 0.5, 0.2453], ["C", 0.5, 0.8333, 0.2453], ["C", 0.5, 0.3333, 0.2453], ["C", 0.6667, 0.6667, 0.2453], ["C", 0.8333, 0.0, 0.2453], ["C", 0.6667, 0.1667, 0.2453], ["C", 0.8333, 0.5, 0.2453], ["C", 0.0, 0.8333, 0.2453], ["C", 0.0, 0.3333, 0.2453], ["H", 0.1667, 0.6667, 0.2698], ["H", 0.3333, 0.0, 0.2698], ["H", 0.1667, 0.1667, 0.2698], ["H", 0.3333, 0.5, 0.2698], ["H", 0.5, 0.8333, 0.2698], ["H", 0.5, 0.3333, 0.2698], ["H", 0.6667, 0.6667, 0.2698], ["H", 0.8333, 0.0, 0.2698], ["H", 0.6667, 0.1667, 0.2698], ["H", 0.8333, 0.5, 0.2698], ["H", 0.0, 0.8333, 0.2698], ["H", 0.0, 0.3333, 0.2698], ["O", 0.8326, 0.1818, 0.6647], ["O", 0.4606, 0.7839, 0.7954], ["O", 0.174, 0.1068, 0.9028], ["O", 0.8251, 0.8354, 0.7245], ["O", 0.6109, 0.7193, 0.8638], ["O", 0.7524, 0.3023, 0.9071], ["Sc", 0.326, 0.4919, 0.6953], ["Sc", 0.8492, 0.4762, 0.8766], ["O", 0.4869, 0.6689, 0.7196], ["O", 0.2636, 0.2167, 0.7891], ["O", 0.7191, 0.0627, 0.7808], ["O", 0.8287, 0.8425, 0.8926], ["Sc", 0.9301, 0.3226, 0.9326], ["O", 0.7394, 0.5908, 0.8937], ["O", 0.3273, 0.6906, 0.9614], ["O", 0.0039, 0.2925, 0.7912], ["O", 0.3584, 0.8396, 0.8537], ["Sc", 0.5053, 0.8607, 0.9359], ["O", 0.6034, 0.2266, 0.7892], ["Sc", 0.4196, 0.6982, 0.8369], ["Sc", 0.5222, 0.4723, 0.8776], ["O", 0.2211, 0.8733, 0.8952], ["O", 0.5024, 0.5076, 0.6664], ["B", 0.3103, 0.8231, 0.8833], ["Sc", 0.554, 0.2133, 0.9347], ["Sc", 0.8077, 0.2514, 0.808], ["O", 0.9828, 0.9468, 0.8392], ["Sc", 0.035, 0.4196, 0.7554], ["O", 0.6499, 0.8176, 0.6663], ["O", 0.1682, 0.8307, 0.9632], ["Sc", 0.5189, 0.0018, 0.8004], ["O", 0.9973, 0.9912, 0.9625], ["O", 0.655, 0.098, 0.8383], ["O", 0.3203, 0.976, 0.7862], ["O", 0.9395, 0.2079, 0.8934], ["O", 0.3505, 0.1689, 0.6657], ["O", 0.9834, 0.9946, 0.7713], ["O", 0.3307, 0.6737, 0.6665], ["O", 0.3188, 0.4453, 0.8923], ["Sc", 0.8323, 0.0444, 0.7482], ["Sc", 0.2084, 0.3652, 0.807], ["Sc", 0.3415, 0.0223, 0.6977], ["O", 0.328, 0.1577, 0.9598], ["O", 0.6822, 0.3524, 0.9645], ["Sc", 0.6991, 0.1189, 0.8818], ["O", 0.3233, 0.1167, 0.839], ["B", 0.585, 0.5624, 0.7998], ["O", 0.8788, 0.4532, 0.7816], ["O", 0.9188, 0.3931, 0.8439], ["O", 0.661, 0.3264, 0.6655], ["O", 0.1501, 0.3297, 0.9593], ["Sc", 0.9987, 0.3229, 0.6913], ["Sc", 0.1163, 0.9525, 0.9357], ["O", 0.8385, 0.6958, 0.6673], ["Sc", 0.4758, 0.283, 0.812], ["Sc", 0.0318, 0.589, 0.8135], ["O", 0.9391, 0.649, 0.8468], ["Sc", 0.8281, 0.7469, 0.843], ["O", 0.2554, 0.4484, 0.7639], ["O", 0.6523, 0.9154, 0.8976], ["O", 0.6653, 0.5021, 0.7205], ["O", 0.7132, 0.698, 0.8016], ["O", 0.3381, 0.7411, 0.9041], ["Sc", 0.346, 0.0918, 0.8819], ["O", 0.642, 0.8288, 0.961], ["B", 0.6881, 0.8228, 0.8856], ["O", 0.0071, 0.0104, 0.6659], ["Sc", 0.5105, 0.8442, 0.6951], ["O", 0.0093, 0.5066, 0.9623], ["Sc", 0.6832, 0.1802, 0.6964], ["O", 0.0158, 0.2144, 0.7289], ["O", 0.521, 0.1896, 0.7191], ["O", 0.1837, 0.0119, 0.7245], ["Sc", 0.5112, 0.3451, 0.694], ["O", 0.2102, 0.5435, 0.8328], ["Sc", 0.6766, 0.6729, 0.6984], ["O", 0.8417, 0.3288, 0.724], ["O", 0.129, 0.2567, 0.8469], ["O", 0.0383, 0.5098, 0.9013], ["O", 0.9538, 0.7476, 0.9221], ["O", 0.4676, 0.4732, 0.9599], ["Sc", 0.1373, 0.6683, 0.6942], ["O", 0.1684, 0.3481, 0.6648], ["Sc", 0.3582, 0.6562, 0.7589], ["Sc", 0.6964, 0.3779, 0.7537], ["O", 0.3286, 0.8331, 0.7199], ["O", 0.1661, 0.6382, 0.7718], ["O", 0.5046, 0.0177, 0.9626], ["O", 0.0041, 0.5013, 0.6654], ["O", 0.8242, 0.171, 0.9625], ["Sc", 0.1556, 0.0093, 0.8079], ["O", 0.1688, 0.8483, 0.667], ["O", 0.5013, 0.0048, 0.6669], ["O", 0.1573, 0.5082, 0.7143], ["O", 0.3374, 0.3326, 0.7155], ["O", 0.0241, 0.7207, 0.7233], ["Sc", 0.3104, 0.3318, 0.9317], ["O", 0.5851, 0.4609, 0.781], ["O", 0.6039, 0.3979, 0.8475], ["O", 0.4611, 0.2958, 0.9053], ["O", 0.6704, 0.0055, 0.7172], ["B", 0.8401, 0.7216, 0.9056], ["Sc", 0.1215, 0.4141, 0.8714], ["Sc", 0.8769, 0.7849, 0.7669], ["O", 0.5055, 0.0587, 0.9017], ["Sc", 0.0227, 0.0911, 0.8737], ["O", 0.4609, 0.5248, 0.8175], ["Sc", 0.1537, 0.6724, 0.9327], ["Sc", 0.0014, 0.8738, 0.6969], ["O", 0.0331, 0.7827, 0.7912], ["Sc", 0.1885, 0.1977, 0.7448], ["Sc", 0.1877, 0.8295, 0.7564]]}, "structure_after_r2scan": {"lattice_angstrom": [[9.228, 5.328, 0.0], [-9.228, 5.328, 0.0], [0.0, 0.0, 43.627]], "sites_fractional": [["Si", 0.9999, 0.4992, 0.6282], ["Si", 0.1671, 0.8361, 0.6283], ["Si", 0.002, 0.0034, 0.6287], ["Si", 0.1684, 0.334, 0.6272], ["Si", 0.3334, 0.6676, 0.6287], ["Si", 0.3371, 0.1676, 0.6284], ["Si", 0.503, 0.5018, 0.6279], ["Si", 0.6659, 0.8308, 0.6291], ["Si", 0.5019, 0.0005, 0.6284], ["Si", 0.6685, 0.3327, 0.6283], ["Si", 0.8366, 0.6716, 0.6294], ["Si", 0.8335, 0.1667, 0.627], ["C", 0.1671, 0.6682, 0.6145], ["C", 0.335, 0.9999, 0.6141], ["C", 0.1699, 0.1682, 0.614], ["C", 0.3358, 0.5023, 0.6141], ["C", 0.5005, 0.8335, 0.6144], ["C", 0.5022, 0.3351, 0.6139], ["C", 0.6689, 0.6673, 0.614], ["C", 0.8326, 0.9989, 0.6144], ["C", 0.6667, 0.1662, 0.6134], ["C", 0.8344, 0.5022, 0.6148], ["C", 0.0018, 0.8358, 0.614], ["C", 0.001, 0.3336, 0.6133], ["Si", 0.1667, 0.6671, 0.5708], ["Si", 0.3335, 0.9997, 0.5706], ["Si", 0.1673, 0.1667, 0.5707], ["Si", 0.334, 0.5006, 0.5706], ["Si", 0.5001, 0.8334, 0.5708], ["Si", 0.5003, 0.3337, 0.5706], ["Si", 0.6673, 0.6667, 0.5707], ["Si", 0.8329, 0.9993, 0.5708], ["Si", 0.6663, 0.1662, 0.5704], ["Si", 0.8334, 0.5006, 0.571], ["Si", 0.0002, 0.8335, 0.5707], ["Si", 0.0, 0.3333, 0.5703], ["C", 0.1667, 0.5, 0.5561], ["C", 0.3333, 0.8333, 0.5561], ["C", 0.1667, 1.0, 0.5561], ["C", 0.3333, 0.3333, 0.5561], ["C", 0.5, 0.6667, 0.5561], ["C", 0.5, 0.1667, 0.5561], ["C", 0.6667, 0.5, 0.5561], ["C", 0.8333, 0.8333, 0.5561], ["C", 0.6667, 1.0, 0.5561], ["C", 0.8333, 0.3333, 0.5561], ["C", 0.0, 0.6667, 0.5561], ["C", 0.0, 0.1667, 0.5561], ["Si", 0.1667, 0.5, 0.5127], ["Si", 0.3333, 0.8333, 0.5127], ["Si", 0.1667, 1.0, 0.5127], ["Si", 0.3333, 0.3333, 0.5127], ["Si", 0.5, 0.6667, 0.5127], ["Si", 0.5, 0.1667, 0.5127], ["Si", 0.6667, 0.5, 0.5127], ["Si", 0.8333, 0.8333, 0.5127], ["Si", 0.6667, 1.0, 0.5127], ["Si", 0.8333, 0.3333, 0.5127], ["Si", 0.0, 0.6667, 0.5127], ["Si", 0.0, 0.1667, 0.5127], ["C", 0.1667, 0.6667, 0.4983], ["C", 0.3333, 0.0, 0.4983], ["C", 0.1667, 0.1667, 0.4983], ["C", 0.3333, 0.5, 0.4983], ["C", 0.5, 0.8333, 0.4983], ["C", 0.5, 0.3333, 0.4983], ["C", 0.6667, 0.6667, 0.4983], ["C", 0.8333, 0.0, 0.4983], ["C", 0.6667, 0.1667, 0.4983], ["C", 0.8333, 0.5, 0.4983], ["C", 0.0, 0.8333, 0.4983], ["C", 0.0, 0.3333, 0.4983], ["Si", 0.1667, 0.6667, 0.455], ["Si", 0.3333, 0.0, 0.455], ["Si", 0.1667, 0.1667, 0.455], ["Si", 0.3333, 0.5, 0.455], ["Si", 0.5, 0.8333, 0.455], ["Si", 0.5, 0.3333, 0.455], ["Si", 0.6667, 0.6667, 0.455], ["Si", 0.8333, 0.0, 0.455], ["Si", 0.6667, 0.1667, 0.455], ["Si", 0.8333, 0.5, 0.455], ["Si", 0.0, 0.8333, 0.455], ["Si", 0.0, 0.3333, 0.455], ["C", 1.0, 0.5, 0.4407], ["C", 0.1667, 0.8333, 0.4407], ["C", 0.0, 0.0, 0.4407], ["C", 0.1667, 0.3333, 0.4407], ["C", 0.3333, 0.6667, 0.4407], ["C", 0.3333, 0.1667, 0.4407], ["C", 0.5, 0.5, 0.4407], ["C", 0.6667, 0.8333, 0.4407], ["C", 0.5, 1.0, 0.4407], ["C", 0.6667, 0.3333, 0.4407], ["C", 0.8333, 0.6667, 0.4407], ["C", 0.8333, 0.1667, 0.4407], ["Si", 1.0, 0.5, 0.3973], ["Si", 0.1667, 0.8333, 0.3973], ["Si", 0.0, 0.0, 0.3973], ["Si", 0.1667, 0.3333, 0.3973], ["Si", 0.3333, 0.6667, 0.3973], ["Si", 0.3333, 0.1667, 0.3973], ["Si", 0.5, 0.5, 0.3973], ["Si", 0.6667, 0.8333, 0.3973], ["Si", 0.5, 1.0, 0.3973], ["Si", 0.6667, 0.3333, 0.3973], ["Si", 0.8333, 0.6667, 0.3973], ["Si", 0.8333, 0.1667, 0.3973], ["C", 0.1667, 0.6667, 0.3828], ["C", 0.3333, 0.0, 0.3828], ["C", 0.1667, 0.1667, 0.3828], ["C", 0.3333, 0.5, 0.3828], ["C", 0.5, 0.8333, 0.3828], ["C", 0.5, 0.3333, 0.3828], ["C", 0.6667, 0.6667, 0.3828], ["C", 0.8333, 0.0, 0.3828], ["C", 0.6667, 0.1667, 0.3828], ["C", 0.8333, 0.5, 0.3828], ["C", 0.0, 0.8333, 0.3828], ["C", 0.0, 0.3333, 0.3828], ["H", 0.1667, 0.6667, 0.3583], ["H", 0.3333, 0.0, 0.3583], ["H", 0.1667, 0.1667, 0.3583], ["H", 0.3333, 0.5, 0.3583], ["H", 0.5, 0.8333, 0.3583], ["H", 0.5, 0.3333, 0.3583], ["H", 0.6667, 0.6667, 0.3583], ["H", 0.8333, 0.0, 0.3583], ["H", 0.6667, 0.1667, 0.3583], ["H", 0.8333, 0.5, 0.3583], ["H", 0.0, 0.8333, 0.3583], ["H", 0.0, 0.3333, 0.3583], ["Si", 0.0034, 0.4996, 0.9994], ["Si", 0.1686, 0.8298, 0.0013], ["Si", 0.9958, 0.9986, 0.9992], ["Si", 0.1623, 0.3304, 0.9977], ["Si", 0.3342, 0.6702, 0.9991], ["Si", 0.328, 0.1607, 0.9992], ["Si", 0.4916, 0.4907, 0.9972], ["Si", 0.6634, 0.8334, 0.9981], ["Si", 0.5008, 0.0022, 0.0001], ["Si", 0.6647, 0.3352, 0.001], ["Si", 0.8321, 0.6654, 0.0073], ["Si", 0.8284, 0.1659, 0.9993], ["C", 0.1664, 0.6645, 0.015], ["C", 0.3322, 0.9983, 0.0145], ["C", 0.1637, 0.1653, 0.0136], ["C", 0.3303, 0.4994, 0.0125], ["C", 0.4999, 0.8344, 0.0144], ["C", 0.495, 0.3297, 0.0142], ["C", 0.6621, 0.6628, 0.0122], ["C", 0.8302, 0.9985, 0.0134], ["C", 0.6654, 0.1682, 0.0149], ["C", 0.8359, 0.5005, 0.0146], ["C", 0.0001, 0.833, 0.0145], ["C", 0.998, 0.3313, 0.0137], ["Si", 0.1672, 0.6659, 0.0578], ["Si", 0.3338, 0.0, 0.0576], ["Si", 0.1661, 0.1671, 0.057], ["Si", 0.3322, 0.4993, 0.0565], ["Si", 0.5001, 0.8339, 0.0573], ["Si", 0.4979, 0.3319, 0.0572], ["Si", 0.6648, 0.6657, 0.0576], ["Si", 0.8326, 0.0003, 0.057], ["Si", 0.666, 0.1664, 0.0577], ["Si", 0.8343, 0.4997, 0.0585], ["Si", 0.0005, 0.8337, 0.0584], ["Si", 0.0002, 0.3329, 0.0571], ["C", 0.1667, 0.5, 0.072], ["C", 0.3333, 0.8333, 0.072], ["C", 0.1667, 1.0, 0.072], ["C", 0.3333, 0.3333, 0.072], ["C", 0.5, 0.6667, 0.072], ["C", 0.5, 0.1667, 0.072], ["C", 0.6667, 0.5, 0.072], ["C", 0.8333, 0.8333, 0.072], ["C", 0.6667, 1.0, 0.072], ["C", 0.8333, 0.3333, 0.072], ["C", 0.0, 0.6667, 0.072], ["C", 0.0, 0.1667, 0.072], ["Si", 0.1667, 0.5, 0.1154], ["Si", 0.3333, 0.8333, 0.1154], ["Si", 0.1667, 1.0, 0.1154], ["Si", 0.3333, 0.3333, 0.1154], ["Si", 0.5, 0.6667, 0.1154], ["Si", 0.5, 0.1667, 0.1154], ["Si", 0.6667, 0.5, 0.1154], ["Si", 0.8333, 0.8333, 0.1154], ["Si", 0.6667, 1.0, 0.1154], ["Si", 0.8333, 0.3333, 0.1154], ["Si", 0.0, 0.6667, 0.1154], ["Si", 0.0, 0.1667, 0.1154], ["C", 0.1667, 0.6667, 0.1299], ["C", 0.3333, 0.0, 0.1299], ["C", 0.1667, 0.1667, 0.1299], ["C", 0.3333, 0.5, 0.1299], ["C", 0.5, 0.8333, 0.1299], ["C", 0.5, 0.3333, 0.1299], ["C", 0.6667, 0.6667, 0.1299], ["C", 0.8333, 0.0, 0.1299], ["C", 0.6667, 0.1667, 0.1299], ["C", 0.8333, 0.5, 0.1299], ["C", 0.0, 0.8333, 0.1299], ["C", 0.0, 0.3333, 0.1299], ["Si", 0.1667, 0.6667, 0.1732], ["Si", 0.3333, 0.0, 0.1732], ["Si", 0.1667, 0.1667, 0.1732], ["Si", 0.3333, 0.5, 0.1732], ["Si", 0.5, 0.8333, 0.1732], ["Si", 0.5, 0.3333, 0.1732], ["Si", 0.6667, 0.6667, 0.1732], ["Si", 0.8333, 0.0, 0.1732], ["Si", 0.6667, 0.1667, 0.1732], ["Si", 0.8333, 0.5, 0.1732], ["Si", 0.0, 0.8333, 0.1732], ["Si", 0.0, 0.3333, 0.1732], ["C", 1.0, 0.5, 0.1874], ["C", 0.1667, 0.8333, 0.1874], ["C", 0.0, 0.0, 0.1874], ["C", 0.1667, 0.3333, 0.1874], ["C", 0.3333, 0.6667, 0.1874], ["C", 0.3333, 0.1667, 0.1874], ["C", 0.5, 0.5, 0.1874], ["C", 0.6667, 0.8333, 0.1874], ["C", 0.5, 1.0, 0.1874], ["C", 0.6667, 0.3333, 0.1874], ["C", 0.8333, 0.6667, 0.1874], ["C", 0.8333, 0.1667, 0.1874], ["Si", 1.0, 0.5, 0.2309], ["Si", 0.1667, 0.8333, 0.2309], ["Si", 0.0, 0.0, 0.2309], ["Si", 0.1667, 0.3333, 0.2309], ["Si", 0.3333, 0.6667, 0.2309], ["Si", 0.3333, 0.1667, 0.2309], ["Si", 0.5, 0.5, 0.2309], ["Si", 0.6667, 0.8333, 0.2309], ["Si", 0.5, 1.0, 0.2309], ["Si", 0.6667, 0.3333, 0.2309], ["Si", 0.8333, 0.6667, 0.2309], ["Si", 0.8333, 0.1667, 0.2309], ["C", 0.1667, 0.6667, 0.2453], ["C", 0.3333, 0.0, 0.2453], ["C", 0.1667, 0.1667, 0.2453], ["C", 0.3333, 0.5, 0.2453], ["C", 0.5, 0.8333, 0.2453], ["C", 0.5, 0.3333, 0.2453], ["C", 0.6667, 0.6667, 0.2453], ["C", 0.8333, 0.0, 0.2453], ["C", 0.6667, 0.1667, 0.2453], ["C", 0.8333, 0.5, 0.2453], ["C", 0.0, 0.8333, 0.2453], ["C", 0.0, 0.3333, 0.2453], ["H", 0.1667, 0.6667, 0.2698], ["H", 0.3333, 0.0, 0.2698], ["H", 0.1667, 0.1667, 0.2698], ["H", 0.3333, 0.5, 0.2698], ["H", 0.5, 0.8333, 0.2698], ["H", 0.5, 0.3333, 0.2698], ["H", 0.6667, 0.6667, 0.2698], ["H", 0.8333, 0.0, 0.2698], ["H", 0.6667, 0.1667, 0.2698], ["H", 0.8333, 0.5, 0.2698], ["H", 0.0, 0.8333, 0.2698], ["H", 0.0, 0.3333, 0.2698], ["O", 0.8338, 0.1753, 0.6645], ["O", 0.4736, 0.7865, 0.7955], ["O", 0.192, 0.09, 0.9024], ["O", 0.8316, 0.8284, 0.724], ["O", 0.6306, 0.7021, 0.8621], ["O", 0.7835, 0.2948, 0.907], ["Sc", 0.3274, 0.485, 0.695], ["Sc", 0.8956, 0.4784, 0.8802], ["O", 0.4893, 0.6591, 0.721], ["O", 0.2696, 0.2001, 0.789], ["O", 0.7409, 0.0543, 0.7816], ["O", 0.8448, 0.8206, 0.8927], ["Sc", 0.9686, 0.3132, 0.9343], ["O", 0.7576, 0.5675, 0.8936], ["O", 0.3361, 0.693, 0.9617], ["O", 0.0198, 0.2915, 0.7933], ["O", 0.3791, 0.8297, 0.8538], ["Sc", 0.5203, 0.8599, 0.9345], ["O", 0.6223, 0.2161, 0.7894], ["Sc", 0.4425, 0.6934, 0.836], ["Sc", 0.536, 0.4548, 0.8811], ["O", 0.246, 0.8598, 0.8964], ["O", 0.5057, 0.5034, 0.6665], ["B", 0.332, 0.8081, 0.8833], ["Sc", 0.5987, 0.2087, 0.9337], ["Sc", 0.822, 0.2429, 0.8085], ["O", 0.9875, 0.9272, 0.8384], ["Sc", 0.0439, 0.4054, 0.7551], ["O", 0.6493, 0.8111, 0.6665], ["O", 0.1701, 0.8241, 0.9639], ["Sc", 0.5392, 0.9966, 0.8002], ["O", 0.9948, 0.9815, 0.9624], ["O", 0.6735, 0.0912, 0.839], ["O", 0.3403, 0.9758, 0.7851], ["O", 0.9679, 0.195, 0.8941], ["O", 0.3548, 0.166, 0.6655], ["O", 0.999, 0.9742, 0.7705], ["O", 0.3305, 0.6676, 0.6669], ["O", 0.3353, 0.4258, 0.894], ["Sc", 0.8375, 0.0199, 0.7475], ["Sc", 0.2197, 0.3515, 0.8067], ["Sc", 0.3439, 0.0181, 0.6971], ["O", 0.3122, 0.1442, 0.9614], ["O", 0.6761, 0.3558, 0.9647], ["Sc", 0.7303, 0.11, 0.8817], ["O", 0.326, 0.0895, 0.8396], ["B", 0.5951, 0.5473, 0.7932], ["O", 0.8925, 0.4445, 0.7816], ["O", 0.9376, 0.3827, 0.8456], ["O", 0.6636, 0.3202, 0.6655], ["O", 0.1524, 0.3204, 0.9594], ["Sc", 0.9996, 0.3132, 0.6912], ["Sc", 0.1208, 0.946, 0.9371], ["O", 0.8426, 0.6915, 0.6671], ["Sc", 0.4691, 0.2491, 0.8091], ["Sc", 0.0477, 0.5723, 0.8134], ["O", 0.9545, 0.6341, 0.8466], ["Sc", 0.8385, 0.7243, 0.8387], ["O", 0.2496, 0.4139, 0.7613], ["O", 0.6743, 0.9002, 0.8958], ["O", 0.6758, 0.4994, 0.7204], ["O", 0.7336, 0.6711, 0.7962], ["O", 0.3585, 0.7244, 0.9036], ["Sc", 0.3657, 0.0754, 0.8823], ["O", 0.6489, 0.8269, 0.9613], ["B", 0.7084, 0.8055, 0.8842], ["O", 0.0059, 0.0077, 0.6656], ["Sc", 0.5101, 0.8355, 0.696], ["O", 0.0175, 0.5018, 0.9619], ["Sc", 0.6845, 0.1696, 0.696], ["O", 0.014, 0.1998, 0.7292], ["O", 0.5275, 0.1857, 0.7194], ["O", 0.1874, 0.0141, 0.7214], ["Sc", 0.5175, 0.3412, 0.6939], ["O", 0.2358, 0.5308, 0.834], ["Sc", 0.6814, 0.6669, 0.6977], ["O", 0.8454, 0.3202, 0.7235], ["O", 0.1513, 0.243, 0.8466], ["O", 0.0711, 0.498, 0.9029], ["O", 0.9777, 0.7297, 0.9197], ["O", 0.4701, 0.4675, 0.9605], ["Sc", 0.139, 0.6614, 0.6946], ["O", 0.1696, 0.342, 0.6647], ["Sc", 0.3871, 0.6225, 0.7642], ["Sc", 0.7049, 0.3632, 0.7526], ["O", 0.3289, 0.8299, 0.7178], ["O", 0.1911, 0.6208, 0.7732], ["O", 0.5097, 0.0127, 0.9624], ["O", 0.0054, 0.4962, 0.6657], ["O", 0.8218, 0.1725, 0.9621], ["Sc", 0.1577, 0.9893, 0.8068], ["O", 0.1665, 0.8408, 0.6671], ["O", 0.5046, 0.9987, 0.667], ["O", 0.1556, 0.4979, 0.7138], ["O", 0.3428, 0.3278, 0.7144], ["O", 0.0317, 0.721, 0.7271], ["Sc", 0.3237, 0.3138, 0.9338], ["O", 0.5819, 0.4297, 0.7786], ["O", 0.5632, 0.392, 0.8427], ["O", 0.4807, 0.2748, 0.9071], ["O", 0.6725, 0.9961, 0.7179], ["B", 0.86, 0.7018, 0.9039], ["Sc", 0.1502, 0.4004, 0.8722], ["Sc", 0.9058, 0.763, 0.7619], ["O", 0.5352, 0.0432, 0.9021], ["Sc", 0.0444, 0.0754, 0.8726], ["O", 0.4699, 0.5464, 0.8031], ["Sc", 0.1706, 0.6717, 0.9329], ["Sc", 0.0085, 0.8741, 0.6952], ["O", 0.0541, 0.7676, 0.7921], ["Sc", 0.1948, 0.1914, 0.7442], ["Sc", 0.2144, 0.8113, 0.7584]]}, "definitions": "The barrier for holes is the channel's valence edge less the insulator's, and that for electrons is the insulator's conduction edge less the channel's. By our own rule, the glass's valence edge passes over one filled level for every 20 anions, which in oxides usually puts it 0.2 to 0.7 eV under the highest, and with nitrogen can put it further. Its conduction edge passes over up to as many empty levels that are spread over fewer than ten atoms.", "run_times": ["r²SCAN and HSE06 on the channel's crystal (8 atoms): 8 s on 16 vCPUs (Intel Xeon).", "melt, quench and vibrations of the glass with PET-MAD, 6 runs (105 atoms): 1,580 to 1,895 s each on 4 vCPUs (AMD EPYC).", "r²SCAN relaxation of the glass in the DFT code, 6 runs (105 atoms): 182 to 604 s each on 16 vCPUs (AMD EPYC, Intel Xeon).", "levels of the glass in the DFT code, once with HSE06 and twice with dielectric-dependent PBE0, 6 runs (105 atoms): 257 to 541 s each on 16 vCPUs (AMD EPYC, Intel Xeon).", "melt and quench of the insulator on the channel with PET-MAD, 10 runs (280 atoms): 697 to 3,211 s each on 16 vCPUs (AMD EPYC, Intel Xeon).", "r²SCAN relaxation of the stack in the DFT code, 10 runs (376 atoms): 186 to 417 s each on 16 vCPUs (Intel Xeon)."]}